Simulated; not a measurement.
{"formula": "AgTi4Te8", "space_group": "F-43m", "property": "relaxed structure and formation energy", "method": {"name": "r²SCAN+rVV10", "program": "dft", "known_error": "On compounds with a large volume per atom in our tests, it missed measured formation enthalpies by 0.06 eV per atom and volumes by 1.7% on average. Its competing phases and elements may have used any of our builds. Put on one zero, their energies agreed within 0.13 meV per atom in nine of ten, but about one magnetic run in fifty ended in another state."}, "notes": ["A learned potential took the relaxation's first steps, and DFT finished it. No distortion of lower symmetry was looked for, except any that an order of spins or orbitals brings, so the crystal may be unstable against one.", "The values with spin–orbit coupling rest on a further run, with no atom moved and the spins started along c. All the others leave it out.", "The hull is built from a list of measured and predicted phases of these elements, in the same method. Most of those were relaxed by a learned potential and then loosely by DFT, which in a few left the potential's cell as it was.", "In our tests the cohesive energies of 22 transition metals missed by 0.4 eV per atom on average, and a compound carries its elements' errors in proportion.", "A label such as Te1 counts that element's sites, in the structure's order.", "The formation energy is relative to fcc Ag, ω-Ti (lower in r²SCAN+rVV10 than its usual form) and trigonal Te.", "Our list of phases has no other structure of this formula, so none was compared."], "caution": "Some of these results are doubtful; see the notes after them.", "values": {"formation_energy_eV_per_atom": -0.705, "energy_above_hull_meV_per_atom": 61, "cohesive_energy_eV_per_atom": 4.0, "band_gap_eV": 0.0, "states_at_fermi_level_per_eV_per_atom": 0.25, "unenhanced_sommerfeld_coefficient_mJ_per_K2_per_mol_of_atoms": 0.59, "density_g_per_cm3": 6.01, "volume_Å3_per_atom": 28.06, "magnetic_order": "antiferromagnetic", "kind_of_order_is_decided_in_this_method": true, "net_moment_μB_per_formula_unit": 0.0, "formation_energy_with_spin_orbit_eV_per_atom": -0.701, "band_gap_with_spin_orbit_eV": 0.0, "states_at_fermi_level_with_spin_orbit_per_eV_per_atom": 0.3, "dimensions_of_bonding": 3, "is_polar": false, "nearest_neighbours_Å": {"Ag–Te": 2.67, "Ti–Te": 2.76}, "neighbours": {"Ag": "4 Te at 2.67 Å [AgTe₄ tetrahedron]", "Ti": "6 Te (3 at 2.76 and 3 at 2.83 Å) [TiTe₆ octahedron, angles 81 to 94°]", "Te1": "1 Ag at 2.67 Å and 3 Ti at 2.83 Å", "Te2": "3 Ti at 2.76 Å"}, "shortest_distances_of_other_pairs_Å": {"Ti–Ti": 3.74}, "lowest_mixture_of_other_formulas": [{"formula": "TiTe2", "space_group": "P-3m1", "share_of_atoms": 0.923, "formation_energy_eV_per_atom": -0.83, "structure_is_from": "the Materials Project"}, {"formula": "Ag", "share_of_atoms": 0.077}], "energy_above_that_mixture_meV_per_atom": 61}, "structure": {"cell": {"a": 11.342}, "sites": [["Ag", "4a", 0, 0, 0], ["Ti", "16e", 0.3836, 0.3836, 0.3836], ["Te", "16e", 0.1359, 0.1359, 0.1359], ["Te", "16e", 0.6261, 0.6261, 0.6261]], "relaxed_in": "r²SCAN+rVV10", "before_relaxation": {"source": "a calculated one from the Alexandria database", "space_group": "F-43m", "cell": {"a": 11.409}, "sites": [["Ag", "4a", 0, 0, 0], ["Ti", "16e", 0.384, 0.384, 0.384], ["Te", "16e", 0.1364, 0.1364, 0.1364], ["Te", "16e", 0.6263, 0.6263, 0.6263]]}}, "notes_on_the_results": {"notes": ["The states at the Fermi level are averaged over about 0.1 eV. Its bands overlap so little that this average may be what gives it most of them, so they and the Sommerfeld coefficient are only rough.", "Through its 4 Te, Ag shares corners with 12 Ti. Through its 6 Te, Ti shares edges with 6 Ti, and corners with 3 Ag.", "DFT often gives a metal weak moments that the real one lacks, so this one's may not be real.", "In its magnetic order, a distortion shifts atoms by up to 0.07 Å, which is averaged out in the structure that is given. Before that averaging, Ti has 6 Te at 2.75 to 2.85 Å.", "It has no gap, as the valence and conduction bands overlap, by at least 0.04 eV.", "With spin–orbit coupling it has no gap, as the valence and conduction bands overlap by at least 0.08 eV. Without it there is none, as they overlap by at least 0.04 eV. The two overlaps come from different k-points, so a change in them needn't all be the coupling's."]}, "run_times": {"relaxation_and_ground_state": ["The learned potential PET-MAD, first guess at the structure, which DFT may not use (13 atoms): 13 s on 4 vCPUs (AMD EPYC).", "r²SCAN+rVV10 single point, 4 runs (13 atoms): from 13 s (5×5×5 k-mesh, light settings) to 24 s (128 k-points, spin-polarised, light settings) on 4 vCPUs (Intel Xeon), summing to 81 s.", "r²SCAN+rVV10 single point, 8 runs (spin-polarised): from 10 s (13 atoms, 6×6×6 k-mesh) to 1.9 min (26 atoms, 64 k-points, light settings) on 16 vCPUs, summing to 6.2 min.", "r²SCAN+rVV10 relaxation, 2 runs (spin-polarised): 12 s (13 atoms, 5×5×5 k-mesh, 5 steps) and 3.9 min (26 atoms, 64 k-points, 6 steps) on 16 vCPUs.", "r²SCAN+rVV10 single point with band energies, 3 runs (26 atoms, 108 k-points, spin-polarised): from 72 s (bands at 13 k-points) to 2.5 min (bands at 41 k-points) on 16 vCPUs (Intel Xeon), summing to 5.9 min.", "r²SCAN+rVV10 single point with density of states (26 atoms, 32 k-points, 256-point k-mesh for the density of states, spin-polarised): 2.4 min on 16 vCPUs (Intel Xeon).", "r²SCAN+rVV10+SOC single point with density of states (26 atoms, 32 k-points, 256-point k-mesh for the density of states): 2.9 min on 16 vCPUs (Intel Xeon).", "r²SCAN+rVV10+SOC single point with band energies (26 atoms, 32 k-points, bands at 12 k-points): 74 s on 16 vCPUs (AMD EPYC).", "Together these used 6.2 vCPU-hours."]}}